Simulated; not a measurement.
{"formula": "WMoTeSe3", "space_group": "P3m1", "property": "band gap under pressure", "method": {"name": "r²SCAN+rVV10, from cells of slightly less and more volume with the shape and atoms relaxed, at 0 K", "program": "dft", "known_error": "In our tests of r²SCAN on nine mostly stiff crystals without moments, the gap's dE/d ln V was on average 1.0 eV from the measured one and its dE/dP 7 meV per GPa, though a soft crystal's error per GPa can be many times that."}, "notes": ["Its molecules, chains or layers are only weakly bound to one another, so the modulus, and any slope per GPa, is rough.", "The slopes leave out spin–orbit coupling, which can change them.", "The remaining notes are on the crystal's structure and ground state.", "Without spin–orbit coupling, a narrow gap in r²SCAN+rVV10 of a compound of Sb, Te, Hg or Tl can be too wide as well as too narrow.", "With spin–orbit coupling a gap in r²SCAN+rVV10 is usually too narrow, so it needn't be nearer the real one than the gap without."], "caution": "The crystal's structure or ground state is in some doubt; see the notes after the results.", "structure": {"cell": {"a": 3.359, "c": 26.793}, "sites": [["W", "1a", 0, 0, 0], ["W", "1b", "1/3", "2/3", 0.2577], ["Mo", "1a", 0, 0, 0.5145], ["Mo", "1b", "1/3", "2/3", 0.757], ["Te", "1a", 0, 0, 0.1878], ["Te", "1a", 0, 0, 0.3276], ["Se", "1a", 0, 0, 0.6958], ["Se", "1a", 0, 0, 0.8182], ["Se", "1b", "1/3", "2/3", 0.0614], ["Se", "1b", "1/3", "2/3", 0.4533], ["Se", "1b", "1/3", "2/3", 0.5757], ["Se", "1b", "1/3", "2/3", 0.9386]], "relaxed_in": "r²SCAN+rVV10", "starting_structure": "a calculated one from the Alexandria database"}, "values": {"gap_slope_with_pressure_meV_per_GPa": 56.9, "gap_slope_with_log_volume_eV": -2.17, "least_direct_gap_slope_with_log_volume_eV": -2.17, "hydrostatic_bulk_modulus_GPa": 38.2}, "ground_state": {"method": "r²SCAN+rVV10", "program": "dft", "energy_above_hull_meV_per_atom": 46, "band_gap_eV": 0.62, "band_gap_with_spin_orbit_eV": 0.4, "magnetic_order": "none"}, "notes_on_the_results": {"notes": ["With 2% less and more volume (steps of 0.02 in ln V), and the shape and atoms relaxed, the pressure changes by +0.85 and −0.67 GPa, which is a bulk modulus of 38.2 GPa. Each 1% of volume changes a by 0.13% and c by 0.74%.", "The r²SCAN+rVV10 gap changes by +44 meV when squeezed and by −43 meV when stretched, so dE/d ln V is −2.17 eV and dE/dP is 56.9 meV per GPa.", "The gap stays direct, so the least direct gap has nearly the same slope.", "The remaining notes are on the crystal's structure and ground state.", "Another structure of this formula, one from the Materials Project in space group P3m1 too but with its atoms arranged differently, lies 20 meV per atom below the crystal."]}, "run_times": {"this_property": ["r²SCAN+rVV10 relaxation in a fixed cell, 5 runs (12 atoms, 225 k-points): from 13 s (3 steps) to 32 s (5 steps) on 16 vCPUs (Intel Xeon), summing to 1.9 min.", "r²SCAN+rVV10 single point with band energies, 3 runs (12 atoms, 144 k-points, bands at 27 k-points): 9 to 13 s each on 16 vCPUs (Intel Xeon), summing to 33 s.", "Together these used 40 vCPU-minutes."]}}